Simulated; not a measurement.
{"series": "Exchange of hydroxide, oxide or water for C₆H₆O, to give Ge(IV) with 1 × phenolate, at a net charge of q", "what_changes": "the net charge q, by protons", "about": "These values are gathered from the members' own records, and the series may have further members that aren't given here. A pair of members is compared in the methods that have both. The methods disagree on it if two put it in opposite orders, each by more than any stated margin, and it's otherwise too close to tell if one is within that margin. Signs are counted likewise. A percentage is null where the mean size is within the margin. Agreement between methods doesn't show that they're right.", "quantities": [{"quantity": "log₁₀ K of exchange, with 12 outer waters", "methods_and_checks": ["Single points in def2-TZVPD and SMD water, with any CCSD(T) in a local approximation (DLPNO) and near its basis limit, on B3LYP-D4's structures and vibrations of the lowest forms that a learned potential proposed, at 25 °C. Any CCSD(T) has ωB97M-V's outer waters. All methods share their arrangements, which scatter by about 6 kJ/mol a solute, so small differences between members may be chance. We found too few measured constants of this sort to check it. As a rough guide, this is the check of our binding constants. Against 553 binding constants that were measured, or follow from measured constants, ωB97M-V's values with 12 outer waters were 2.5 powers of ten off on average (50% of their mean size), with a mean error of +1.8."], "members": [{"member": "q = 0", "note": "[Ge(OH)₄] + C₆H₆O ⇌ [Ge(C₆H₅O)(OH)₃(H₂O)].", "ωB97M-V": -2.4, "PBE0-D3(BJ)": -4.9, "r²SCAN-D4": -3.0, "CCSD(T)": -3.9}, {"member": "q = −1", "note": "[Ge(OH)₅]⁻ + C₆H₆O ⇌ [Ge(C₆H₅O)(OH)₄]⁻ + H₂O.", "ωB97M-V": 1.0, "PBE0-D3(BJ)": 0.5, "r²SCAN-D4": 0.3, "CCSD(T)": 1.2}, {"member": "q = −2", "note": "[Ge(OH)₆]²⁻ + C₆H₆O ⇌ [Ge(C₆H₅O)(OH)₅]²⁻ + H₂O.", "ωB97M-V": 2.0, "PBE0-D3(BJ)": 1.5, "r²SCAN-D4": 1.0, "CCSD(T)": 2.3}], "agreement": {"margin": 0.5, "all methods": {"on_each_member's_sign": {"agree": 2, "disagree": 0, "too_close_to_tell": 1}, "on_each_pair's_order": {"agree": 3, "disagree": 0}}, "PBE0-D3(BJ) against ωB97M-V": {"on_each_member's_sign": {"agree": 2, "disagree": 0, "too_close_to_tell": 1}, "on_each_pair's_order": {"agree": 3, "disagree": 0}, "mean_difference": -1.17, "mean_absolute_difference_as_percent_of_the_mean_size": 64.8, "mean_absolute_difference_in_changes_between_members_as_percent_of_their_mean_size": 45.5}, "r²SCAN-D4 against ωB97M-V": {"on_each_member's_sign": {"agree": 2, "disagree": 0, "too_close_to_tell": 1}, "on_each_pair's_order": {"agree": 3, "disagree": 0}, "mean_difference": -0.767, "mean_absolute_difference_as_percent_of_the_mean_size": 42.6, "mean_absolute_difference_in_changes_between_members_as_percent_of_their_mean_size": 9.1}, "CCSD(T) against ωB97M-V": {"on_each_member's_sign": {"agree": 3, "disagree": 0}, "on_each_pair's_order": {"agree": 3, "disagree": 0}, "mean_difference": -0.333, "mean_absolute_difference_as_percent_of_the_mean_size": 37.0, "mean_absolute_difference_in_changes_between_members_as_percent_of_their_mean_size": 40.9}}}, {"quantity": "log₁₀ K of exchange, with no outer waters", "methods_and_checks": ["Single points in def2-TZVPD and SMD water, with any CCSD(T) in a local approximation (DLPNO) and near its basis limit, on B3LYP-D4's structures and vibrations of the lowest forms that a learned potential proposed, at 25 °C. Each species' form was chosen by ωB97M-V, allowing for outer waters, and so needn't be its lowest without them, or in another method. We found too few measured constants of this sort to check it. As a rough guide, this is the check of our binding constants. Against 553 binding constants that were measured, or follow from measured constants, ωB97M-V's values with no outer waters were 9.3 powers of ten off on average (185% of their mean size), with a mean error of +9.3."], "members": [{"member": "q = 0", "note": "[Ge(OH)₄] + C₆H₆O ⇌ [Ge(C₆H₅O)(OH)₃(H₂O)].", "ωB97M-V": -6.7, "PBE0-D3(BJ)": -7.6, "r²SCAN-D4": -6.4, "LC-ωPBE-D3(BJ)": -7.7, "CCSD(T)": -8.1}, {"member": "q = −1", "note": "[Ge(OH)₅]⁻ + C₆H₆O ⇌ [Ge(C₆H₅O)(OH)₄]⁻ + H₂O.", "ωB97M-V": 0.0, "PBE0-D3(BJ)": 0.0, "r²SCAN-D4": 0.2, "LC-ωPBE-D3(BJ)": 0.1, "CCSD(T)": 0.2}, {"member": "q = −2", "note": "[Ge(OH)₆]²⁻ + C₆H₆O ⇌ [Ge(C₆H₅O)(OH)₅]²⁻ + H₂O.", "ωB97M-V": 0.6, "PBE0-D3(BJ)": 0.5, "r²SCAN-D4": 0.7, "LC-ωPBE-D3(BJ)": 0.5, "CCSD(T)": 0.9}], "agreement": {"margin": 0.5, "all methods": {"on_each_member's_sign": {"agree": 1, "disagree": 0, "too_close_to_tell": 2}, "on_each_pair's_order": {"agree": 2, "disagree": 0, "too_close_to_tell": 1}}, "PBE0-D3(BJ) against ωB97M-V": {"on_each_member's_sign": {"agree": 1, "disagree": 0, "too_close_to_tell": 2}, "on_each_pair's_order": {"agree": 2, "disagree": 0, "too_close_to_tell": 1}, "mean_difference": -0.333, "mean_absolute_difference_as_percent_of_the_mean_size": 13.7, "mean_absolute_difference_in_changes_between_members_as_percent_of_their_mean_size": 12.3}, "r²SCAN-D4 against ωB97M-V": {"on_each_member's_sign": {"agree": 2, "disagree": 0, "too_close_to_tell": 1}, "on_each_pair's_order": {"agree": 2, "disagree": 0, "too_close_to_tell": 1}, "mean_difference": 0.2, "mean_absolute_difference_as_percent_of_the_mean_size": 8.2, "mean_absolute_difference_in_changes_between_members_as_percent_of_their_mean_size": 2.7}, "LC-ωPBE-D3(BJ) against ωB97M-V": {"on_each_member's_sign": {"agree": 1, "disagree": 0, "too_close_to_tell": 2}, "on_each_pair's_order": {"agree": 2, "disagree": 0, "too_close_to_tell": 1}, "mean_difference": -0.333, "mean_absolute_difference_as_percent_of_the_mean_size": 16.4, "mean_absolute_difference_in_changes_between_members_as_percent_of_their_mean_size": 15.1}, "CCSD(T) against ωB97M-V": {"on_each_member's_sign": {"agree": 2, "disagree": 0, "too_close_to_tell": 1}, "on_each_pair's_order": {"agree": 3, "disagree": 0}, "mean_difference": -0.3, "mean_absolute_difference_as_percent_of_the_mean_size": 26.0, "mean_absolute_difference_in_changes_between_members_as_percent_of_their_mean_size": 23.3}}}, {"quantity": "the product's shortest bond from the centre to that ligand, in Å", "methods_and_checks": ["B3LYP-D4 in C-PCM water, with no outer waters. Each species' form was chosen by ωB97M-V, allowing for outer waters, and so needn't be its lowest without them, or in another method."], "members": [{"member": "q = 0", "note": "In [Ge(C₆H₅O)(OH)₃(H₂O)].", "B3LYP-D4": 1.835}, {"member": "q = −1", "note": "In [Ge(C₆H₅O)(OH)₄]⁻.", "B3LYP-D4": 1.945}, {"member": "q = −2", "note": "In [Ge(C₆H₅O)(OH)₅]²⁻.", "B3LYP-D4": 1.99}]}]}